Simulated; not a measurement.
{"material": "amorphous Hf₀.₉Sr₀.₁O₁.₆₃N₀.₁₈ on 4H-SiC", "family": "amorphous insulators on GaN and silicon carbide", "design": {"channel": "4H-SiC", "host": "Hf", "guest": "Sr", "share": 0.1, "nitrogen": 0.1}, "what": "one periodic stack of amorphous Hf₀.₉Sr₀.₁O₁.₆₃N₀.₁₈ and 4H-SiC(0001), with two interfaces", "formula": "Hf31Sr3C120H24N8O65Si120", "method": "Quenched from the melt with the learned potential PET-MAD, and partly relaxed in r²SCAN with the channel's inner planes held. The barriers use this stack's line-up, HSE06 edges for the channel, and dielectric-dependent PBE0 edges for the vibrating glass. The channel is two mirrored halves, whose backs are capped with hydrogen and face each other across a gap.", "check_against_measurements": {"summary": "Barriers for holes were compared with 18 photoemission values from three groups, mostly of simple oxides on GaN. A change of insulator within one group's values was 0.63 eV off, against 1.03 eV for predicting no change, but among the metal oxides alone it was hardly better than predicting no change. Barriers for electrons failed the same check (1.6 eV off, no better than no change), and oxynitrides, the interface's own dipole and the other properties are unchecked.", "properties": {"barrier for holes": {"bar": "missed, with an error in a change of 0.63 eV, where 0.5 was allowed and predicting no change gives 1.03", "least_change_taken_as_resolved": "0.65 eV"}}, "failed": {"barrier for electrons": "an error in a change of 1.63 eV, against a bar of 0.50 and 1.60 for predicting no change"}}, "known_limit": "Against 12 measured cases on GaN and SiC, ten of this method's conduction edges were within about 0.8 eV, as often high as low. MgO's was about 3 eV too low, and that of an oxide of Al and Ti 1.5 eV too high. So a change in the barrier for electrons between insulators was no better than predicting none.", "caveats": ["By our own rule, a cell is partly crystallised if its cations' strongest Bragg peak is over half a perfect crystal's. Glassy ones have 0.15 to 0.4 of it, and some lie between.", "The hybrid's gaps of these glasses can miss those of real films by about 2 eV either way. Silica's is 9.9 eV against a measured 8.9 (Afanas'ev and Stesmans, 2000), and MgO's barriers on GaN are 2.3 eV for holes and 0.1 for electrons, against a measured 1.2 and 2.8 (Supardan and colleagues, 2019)."], "against_photoemission": "This very pair wasn't compared. In the check's HfO₂ on 4H-SiC, the insulator's conduction edge over the channel's valence edge is 0.23 eV above one group's measured value, and the barrier for holes is 0.57 eV above one group's measured value. Nitrogen moves the valence edge, and this design may miss by another amount.", "quench_ps": 13.8, "partly_crystallised": false, "strongest_bragg_peak_of_the_cations": 0.39, "barriers_ev": {"electrons": 0.211, "holes": 1.939}, "r2scan_gap_at_one_k_point_ev": 2.688, "largest_force_left_ev_angstrom": 0.058, "structure_from_learned_potential": {"lattice_angstrom": [[9.228, 5.328, 0.0], [-9.228, 5.328, 0.0], [0.0, 0.0, 46.42]], "sites_fractional": [["Si", 0.9971, 0.497, 0.5912], ["Si", 0.1671, 0.8338, 0.5911], ["Si", 0.9996, 0.0008, 0.5895], ["Si", 0.1684, 0.3361, 0.5928], ["Si", 0.3319, 0.6675, 0.5893], ["Si", 0.3314, 0.1631, 0.59], ["Si", 0.4978, 0.4995, 0.5884], ["Si", 0.6626, 0.8316, 0.5894], ["Si", 0.5023, 0.0041, 0.5896], ["Si", 0.6623, 0.3336, 0.5905], ["Si", 0.8332, 0.6661, 0.5926], ["Si", 0.8343, 0.1664, 0.5883], ["C", 0.1636, 0.6654, 0.5775], ["C", 0.3334, 0.9993, 0.5765], ["C", 0.1672, 0.1681, 0.5777], ["C", 0.3326, 0.501, 0.5763], ["C", 0.4994, 0.8357, 0.5765], ["C", 0.4968, 0.3315, 0.5766], ["C", 0.667, 0.6664, 0.577], ["C", 0.8308, 0.9969, 0.576], ["C", 0.667, 0.17, 0.5764], ["C", 0.8308, 0.4993, 0.5777], ["C", 0.9995, 0.832, 0.5775], ["C", 0.0019, 0.3342, 0.577], ["Si", 0.1656, 0.6662, 0.5365], ["Si", 0.333, 0.9997, 0.536], ["Si", 0.1669, 0.1673, 0.5366], ["Si", 0.3326, 0.4997, 0.536], ["Si", 0.5, 0.8338, 0.5359], ["Si", 0.4993, 0.3328, 0.5359], ["Si", 0.6673, 0.6669, 0.5362], ["Si", 0.8328, 0.999, 0.5357], ["Si", 0.6667, 0.1677, 0.5359], ["Si", 0.8329, 0.5, 0.5366], ["Si", 0.9998, 0.8326, 0.5366], ["Si", 0.001, 0.334, 0.5364], ["C", 0.1667, 0.5, 0.5227], ["C", 0.3333, 0.8333, 0.5227], ["C", 0.1667, 1.0, 0.5227], ["C", 0.3333, 0.3333, 0.5227], ["C", 0.5, 0.6667, 0.5227], ["C", 0.5, 0.1667, 0.5227], ["C", 0.6667, 0.5, 0.5227], ["C", 0.8333, 0.8333, 0.5227], ["C", 0.6667, 1.0, 0.5227], ["C", 0.8333, 0.3333, 0.5227], ["C", 0.0, 0.6667, 0.5227], ["C", 0.0, 0.1667, 0.5227], ["Si", 0.1667, 0.5, 0.4819], ["Si", 0.3333, 0.8333, 0.4819], ["Si", 0.1667, 1.0, 0.4819], ["Si", 0.3333, 0.3333, 0.4819], ["Si", 0.5, 0.6667, 0.4819], ["Si", 0.5, 0.1667, 0.4819], ["Si", 0.6667, 0.5, 0.4819], ["Si", 0.8333, 0.8333, 0.4819], ["Si", 0.6667, 1.0, 0.4819], ["Si", 0.8333, 0.3333, 0.4819], ["Si", 0.0, 0.6667, 0.4819], ["Si", 0.0, 0.1667, 0.4819], ["C", 0.1667, 0.6667, 0.4683], ["C", 0.3333, 0.0, 0.4683], ["C", 0.1667, 0.1667, 0.4683], ["C", 0.3333, 0.5, 0.4683], ["C", 0.5, 0.8333, 0.4683], ["C", 0.5, 0.3333, 0.4683], ["C", 0.6667, 0.6667, 0.4683], ["C", 0.8333, 0.0, 0.4683], ["C", 0.6667, 0.1667, 0.4683], ["C", 0.8333, 0.5, 0.4683], ["C", 0.0, 0.8333, 0.4683], ["C", 0.0, 0.3333, 0.4683], ["Si", 0.1667, 0.6667, 0.4276], ["Si", 0.3333, 0.0, 0.4276], ["Si", 0.1667, 0.1667, 0.4276], ["Si", 0.3333, 0.5, 0.4276], ["Si", 0.5, 0.8333, 0.4276], ["Si", 0.5, 0.3333, 0.4276], ["Si", 0.6667, 0.6667, 0.4276], ["Si", 0.8333, 0.0, 0.4276], ["Si", 0.6667, 0.1667, 0.4276], ["Si", 0.8333, 0.5, 0.4276], ["Si", 0.0, 0.8333, 0.4276], ["Si", 0.0, 0.3333, 0.4276], ["C", 1.0, 0.5, 0.4142], ["C", 0.1667, 0.8333, 0.4142], ["C", 0.0, 0.0, 0.4142], ["C", 0.1667, 0.3333, 0.4142], ["C", 0.3333, 0.6667, 0.4142], ["C", 0.3333, 0.1667, 0.4142], ["C", 0.5, 0.5, 0.4142], ["C", 0.6667, 0.8333, 0.4142], ["C", 0.5, 1.0, 0.4142], ["C", 0.6667, 0.3333, 0.4142], ["C", 0.8333, 0.6667, 0.4142], ["C", 0.8333, 0.1667, 0.4142], ["Si", 1.0, 0.5, 0.3734], ["Si", 0.1667, 0.8333, 0.3734], ["Si", 0.0, 0.0, 0.3734], ["Si", 0.1667, 0.3333, 0.3734], ["Si", 0.3333, 0.6667, 0.3734], ["Si", 0.3333, 0.1667, 0.3734], ["Si", 0.5, 0.5, 0.3734], ["Si", 0.6667, 0.8333, 0.3734], ["Si", 0.5, 1.0, 0.3734], ["Si", 0.6667, 0.3333, 0.3734], ["Si", 0.8333, 0.6667, 0.3734], ["Si", 0.8333, 0.1667, 0.3734], ["C", 0.1667, 0.6667, 0.3598], ["C", 0.3333, 0.0, 0.3598], ["C", 0.1667, 0.1667, 0.3598], ["C", 0.3333, 0.5, 0.3598], ["C", 0.5, 0.8333, 0.3598], ["C", 0.5, 0.3333, 0.3598], ["C", 0.6667, 0.6667, 0.3598], ["C", 0.8333, 0.0, 0.3598], ["C", 0.6667, 0.1667, 0.3598], ["C", 0.8333, 0.5, 0.3598], ["C", 0.0, 0.8333, 0.3598], ["C", 0.0, 0.3333, 0.3598], ["H", 0.1667, 0.6667, 0.3368], ["H", 0.3333, 0.0, 0.3368], ["H", 0.1667, 0.1667, 0.3368], ["H", 0.3333, 0.5, 0.3368], ["H", 0.5, 0.8333, 0.3368], ["H", 0.5, 0.3333, 0.3368], ["H", 0.6667, 0.6667, 0.3368], ["H", 0.8333, 0.0, 0.3368], ["H", 0.6667, 0.1667, 0.3368], ["H", 0.8333, 0.5, 0.3368], ["H", 0.0, 0.8333, 0.3368], ["H", 0.0, 0.3333, 0.3368], ["Si", 0.9987, 0.5036, 0.0013], ["Si", 0.1669, 0.8372, 0.9995], ["Si", 0.9997, 0.0026, 0.9996], ["Si", 0.1698, 0.3358, 0.0011], ["Si", 0.3328, 0.6674, 0.0002], ["Si", 0.3333, 0.1696, 0.9992], ["Si", 0.4996, 0.5012, 0.9993], ["Si", 0.666, 0.8369, 0.0001], ["Si", 0.497, 0.0014, 0.9988], ["Si", 0.6651, 0.3374, 0.9987], ["Si", 0.834, 0.6716, 0.0007], ["Si", 0.8347, 0.1703, 0.0001], ["C", 0.1661, 0.6688, 0.0132], ["C", 0.3333, 0.0026, 0.0136], ["C", 0.166, 0.1678, 0.0135], ["C", 0.3344, 0.5023, 0.0138], ["C", 0.4994, 0.8356, 0.0134], ["C", 0.5002, 0.3355, 0.0136], ["C", 0.6659, 0.6702, 0.013], ["C", 0.8328, 0.0031, 0.0133], ["C", 0.6668, 0.1694, 0.0123], ["C", 0.8321, 0.5023, 0.0137], ["C", 0.0006, 0.8371, 0.0135], ["C", 0.0004, 0.336, 0.0135], ["Si", 0.1667, 0.6673, 0.0541], ["Si", 0.3335, 0.0006, 0.0539], ["Si", 0.1668, 0.1665, 0.0541], ["Si", 0.3339, 0.5004, 0.0543], ["Si", 0.4999, 0.8339, 0.0541], ["Si", 0.5001, 0.3335, 0.0539], ["Si", 0.6662, 0.6672, 0.054], ["Si", 0.8331, 0.0005, 0.0542], ["Si", 0.6664, 0.1671, 0.0536], ["Si", 0.8327, 0.5001, 0.0543], ["Si", 0.0005, 0.8343, 0.0541], ["Si", 0.9998, 0.3336, 0.0544], ["C", 0.1667, 0.5, 0.0677], ["C", 0.3333, 0.8333, 0.0677], ["C", 0.1667, 1.0, 0.0677], ["C", 0.3333, 0.3333, 0.0677], ["C", 0.5, 0.6667, 0.0677], ["C", 0.5, 0.1667, 0.0677], ["C", 0.6667, 0.5, 0.0677], ["C", 0.8333, 0.8333, 0.0677], ["C", 0.6667, 1.0, 0.0677], ["C", 0.8333, 0.3333, 0.0677], ["C", 0.0, 0.6667, 0.0677], ["C", 0.0, 0.1667, 0.0677], ["Si", 0.1667, 0.5, 0.1085], ["Si", 0.3333, 0.8333, 0.1085], ["Si", 0.1667, 1.0, 0.1085], ["Si", 0.3333, 0.3333, 0.1085], ["Si", 0.5, 0.6667, 0.1085], ["Si", 0.5, 0.1667, 0.1085], ["Si", 0.6667, 0.5, 0.1085], ["Si", 0.8333, 0.8333, 0.1085], ["Si", 0.6667, 1.0, 0.1085], ["Si", 0.8333, 0.3333, 0.1085], ["Si", 0.0, 0.6667, 0.1085], ["Si", 0.0, 0.1667, 0.1085], ["C", 0.1667, 0.6667, 0.1221], ["C", 0.3333, 0.0, 0.1221], ["C", 0.1667, 0.1667, 0.1221], ["C", 0.3333, 0.5, 0.1221], ["C", 0.5, 0.8333, 0.1221], ["C", 0.5, 0.3333, 0.1221], ["C", 0.6667, 0.6667, 0.1221], ["C", 0.8333, 0.0, 0.1221], ["C", 0.6667, 0.1667, 0.1221], ["C", 0.8333, 0.5, 0.1221], ["C", 0.0, 0.8333, 0.1221], ["C", 0.0, 0.3333, 0.1221], ["Si", 0.1667, 0.6667, 0.1627], ["Si", 0.3333, 0.0, 0.1627], ["Si", 0.1667, 0.1667, 0.1627], ["Si", 0.3333, 0.5, 0.1627], ["Si", 0.5, 0.8333, 0.1627], ["Si", 0.5, 0.3333, 0.1627], ["Si", 0.6667, 0.6667, 0.1627], ["Si", 0.8333, 0.0, 0.1627], ["Si", 0.6667, 0.1667, 0.1627], ["Si", 0.8333, 0.5, 0.1627], ["Si", 0.0, 0.8333, 0.1627], ["Si", 0.0, 0.3333, 0.1627], ["C", 1.0, 0.5, 0.1762], ["C", 0.1667, 0.8333, 0.1762], ["C", 0.0, 0.0, 0.1762], ["C", 0.1667, 0.3333, 0.1762], ["C", 0.3333, 0.6667, 0.1762], ["C", 0.3333, 0.1667, 0.1762], ["C", 0.5, 0.5, 0.1762], ["C", 0.6667, 0.8333, 0.1762], ["C", 0.5, 1.0, 0.1762], ["C", 0.6667, 0.3333, 0.1762], ["C", 0.8333, 0.6667, 0.1762], ["C", 0.8333, 0.1667, 0.1762], ["Si", 1.0, 0.5, 0.217], ["Si", 0.1667, 0.8333, 0.217], ["Si", 0.0, 0.0, 0.217], ["Si", 0.1667, 0.3333, 0.217], ["Si", 0.3333, 0.6667, 0.217], ["Si", 0.3333, 0.1667, 0.217], ["Si", 0.5, 0.5, 0.217], ["Si", 0.6667, 0.8333, 0.217], ["Si", 0.5, 1.0, 0.217], ["Si", 0.6667, 0.3333, 0.217], ["Si", 0.8333, 0.6667, 0.217], ["Si", 0.8333, 0.1667, 0.217], ["C", 0.1667, 0.6667, 0.2305], ["C", 0.3333, 0.0, 0.2305], ["C", 0.1667, 0.1667, 0.2305], ["C", 0.3333, 0.5, 0.2305], ["C", 0.5, 0.8333, 0.2305], ["C", 0.5, 0.3333, 0.2305], ["C", 0.6667, 0.6667, 0.2305], ["C", 0.8333, 0.0, 0.2305], ["C", 0.6667, 0.1667, 0.2305], ["C", 0.8333, 0.5, 0.2305], ["C", 0.0, 0.8333, 0.2305], ["C", 0.0, 0.3333, 0.2305], ["H", 0.1667, 0.6667, 0.2536], ["H", 0.3333, 0.0, 0.2536], ["H", 0.1667, 0.1667, 0.2536], ["H", 0.3333, 0.5, 0.2536], ["H", 0.5, 0.8333, 0.2536], ["H", 0.5, 0.3333, 0.2536], ["H", 0.6667, 0.6667, 0.2536], ["H", 0.8333, 0.0, 0.2536], ["H", 0.6667, 0.1667, 0.2536], ["H", 0.8333, 0.5, 0.2536], ["H", 0.0, 0.8333, 0.2536], ["H", 0.0, 0.3333, 0.2536], ["O", 0.9886, 0.1671, 0.7946], ["O", 0.8373, 0.6712, 0.9657], ["O", 0.5124, 0.5933, 0.8568], ["O", 0.3337, 0.8376, 0.9114], ["Hf", 0.0201, 0.7648, 0.7037], ["Hf", 0.3933, 0.8126, 0.7071], ["O", 0.4964, 0.4937, 0.9645], ["Hf", 0.1035, 0.2041, 0.7563], ["Hf", 0.9736, 0.3595, 0.8755], ["O", 0.4989, 0.6764, 0.9092], ["O", 0.952, 0.8838, 0.6845], ["Hf", 0.298, 0.0409, 0.7227], ["O", 0.3353, 0.348, 0.9045], ["O", 0.6436, 0.7258, 0.6797], ["O", 0.8544, 0.3449, 0.914], ["O", 0.8279, 0.1545, 0.6227], ["O", 0.8447, 0.8714, 0.8149], ["O", 0.1799, 0.0205, 0.9059], ["O", 0.468, 0.5161, 0.7394], ["O", 0.6462, 0.337, 0.6267], ["Hf", 0.7018, 0.1011, 0.6561], ["N", 0.3336, 0.1736, 0.9626], ["O", 0.6349, 0.9202, 0.847], ["Hf", 0.3212, 0.5316, 0.7626], ["O", 0.7866, 0.7049, 0.7242], ["O", 0.8247, 0.855, 0.9066], ["O", 0.3431, 0.6741, 0.6243], ["N", 0.4935, 0.1681, 0.9131], ["O", 0.0346, 0.7612, 0.8079], ["Sr", 0.4715, 0.0001, 0.8717], ["O", 0.4151, 0.4546, 0.6765], ["Hf", 0.3008, 0.0028, 0.9375], ["O", 0.9838, 0.4902, 0.6266], ["O", 0.8073, 0.2948, 0.6708], ["Hf", 0.476, 0.339, 0.9366], ["N", 0.8312, 0.6659, 0.6302], ["O", 0.6469, 0.4354, 0.6805], ["O", 0.2534, 0.351, 0.7891], ["O", 0.9852, 0.6676, 0.9113], ["O", 0.9641, 0.577, 0.6863], ["Hf", 0.4653, 0.6393, 0.6509], ["Hf", 0.8302, 0.4856, 0.6534], ["Hf", 0.4917, 0.8841, 0.7707], ["O", 0.1767, 0.5415, 0.7999], ["N", 0.6677, 0.345, 0.9613], ["Sr", 0.0925, 0.4111, 0.6685], ["O", 0.6671, 0.5112, 0.9135], ["O", 0.261, 0.1834, 0.7404], ["O", 0.8885, 0.2322, 0.8406], ["O", 0.3804, 0.1536, 0.6814], ["O", 0.1868, 0.8496, 0.6262], ["O", 0.1513, 0.5032, 0.9075], ["Hf", 0.8101, 0.0367, 0.8197], ["O", 0.0369, 0.0466, 0.8544], ["O", 0.8043, 0.0125, 0.6758], ["Hf", 0.9803, 0.8443, 0.8429], ["O", 0.5951, 0.868, 0.729], ["O", 0.512, 0.0187, 0.6254], ["Hf", 0.4801, 0.8159, 0.9382], ["O", 0.17, 0.8435, 0.9647], ["Hf", 0.4697, 0.3289, 0.6537], ["Hf", 0.0328, 0.3613, 0.9413], ["O", 0.6507, 0.8177, 0.626], ["Hf", 0.334, 0.5168, 0.8842], ["Sr", 0.896, 0.7964, 0.7713], ["Hf", 0.146, 0.6953, 0.8893], ["Hf", 0.5909, 0.5531, 0.7064], ["O", 0.1438, 0.3846, 0.7388], ["O", 0.3373, 0.6477, 0.6819], ["Hf", 0.1099, 0.3479, 0.8183], ["O", 0.8486, 0.1795, 0.9629], ["N", 0.1667, 0.351, 0.8605], ["Hf", 0.6807, 0.671, 0.8899], ["O", 0.6677, 0.8496, 0.9637], ["O", 0.4934, 0.495, 0.6244], ["O", 0.9904, 0.4974, 0.9646], ["O", 0.927, 0.0214, 0.7408], ["O", 0.9832, 0.0015, 0.9646], ["N", 0.0356, 0.5413, 0.8551], ["O", 0.379, 0.843, 0.8098], ["Hf", 0.3389, 0.9797, 0.6536], ["O", 0.1751, 0.8415, 0.8576], ["Hf", 0.8395, 0.9889, 0.9361], ["Hf", 0.8392, 0.846, 0.6478], ["O", 0.167, 0.3421, 0.9658], ["Hf", 0.1426, 0.1639, 0.8885], ["Hf", 0.7831, 0.9019, 0.712], ["O", 0.1066, 0.8757, 0.7398], ["Hf", 0.6499, 0.1706, 0.9362], ["O", 0.4344, 0.9961, 0.742], ["O", 0.3201, 0.7096, 0.7464], ["O", 0.3236, 0.688, 0.8583], ["O", 0.3432, 0.1566, 0.6261], ["O", 0.6636, 1.0, 0.9166], ["O", 0.5073, 0.9695, 0.6771], ["Hf", 0.4899, 0.7359, 0.831], ["O", 0.9889, 0.9968, 0.6245], ["O", 0.8158, 0.6846, 0.86], ["N", 0.2337, 0.8652, 0.6916], ["O", 0.6778, 0.0155, 0.7888], ["Hf", 0.836, 0.5333, 0.9385], ["N", 0.4935, 0.9977, 0.9616], ["O", 0.4945, 0.6978, 0.7883], ["Hf", 0.1659, 0.6971, 0.8238], ["O", 0.1792, 0.3488, 0.6272], ["O", 0.339, 0.6704, 0.9651], ["O", 0.9938, 0.1864, 0.912]]}, "structure_after_r2scan": {"lattice_angstrom": [[9.228, 5.328, 0.0], [-9.228, 5.328, 0.0], [0.0, 0.0, 46.42]], "sites_fractional": [["Si", 0.9975, 0.4948, 0.5911], ["Si", 0.1677, 0.8323, 0.591], ["Si", 0.9995, 0.9987, 0.5894], ["Si", 0.169, 0.3343, 0.5928], ["Si", 0.3324, 0.6657, 0.5895], ["Si", 0.331, 0.1609, 0.59], ["Si", 0.498, 0.4976, 0.5885], ["Si", 0.6628, 0.8299, 0.5895], ["Si", 0.5025, 0.0022, 0.5896], ["Si", 0.6624, 0.3316, 0.5903], ["Si", 0.8337, 0.664, 0.5926], ["Si", 0.8348, 0.1645, 0.5886], ["C", 0.164, 0.6638, 0.5777], ["C", 0.3338, 0.9978, 0.5765], ["C", 0.167, 0.1662, 0.5777], ["C", 0.333, 0.4996, 0.5764], ["C", 0.4995, 0.834, 0.5767], ["C", 0.4967, 0.3298, 0.5766], ["C", 0.6671, 0.6648, 0.5772], ["C", 0.831, 0.9957, 0.5761], ["C", 0.6675, 0.1682, 0.5766], ["C", 0.8314, 0.4976, 0.5777], ["C", 0.0002, 0.8308, 0.5775], ["C", 0.002, 0.3322, 0.5771], ["Si", 0.1657, 0.6659, 0.5365], ["Si", 0.3332, 0.9995, 0.536], ["Si", 0.1669, 0.1669, 0.5366], ["Si", 0.3326, 0.4995, 0.5361], ["Si", 0.5, 0.8336, 0.5359], ["Si", 0.4992, 0.3324, 0.5359], ["Si", 0.6673, 0.6667, 0.5363], ["Si", 0.8327, 0.9987, 0.5358], ["Si", 0.6668, 0.1674, 0.5359], ["Si", 0.833, 0.4997, 0.5366], ["Si", 0.9998, 0.8322, 0.5366], ["Si", 0.001, 0.3335, 0.5364], ["C", 0.1667, 0.5, 0.5227], ["C", 0.3333, 0.8333, 0.5227], ["C", 0.1667, 1.0, 0.5227], ["C", 0.3333, 0.3333, 0.5227], ["C", 0.5, 0.6667, 0.5227], ["C", 0.5, 0.1667, 0.5227], ["C", 0.6667, 0.5, 0.5227], ["C", 0.8333, 0.8333, 0.5227], ["C", 0.6667, 1.0, 0.5227], ["C", 0.8333, 0.3333, 0.5227], ["C", 0.0, 0.6667, 0.5227], ["C", 0.0, 0.1667, 0.5227], ["Si", 0.1667, 0.5, 0.4819], ["Si", 0.3333, 0.8333, 0.4819], ["Si", 0.1667, 1.0, 0.4819], ["Si", 0.3333, 0.3333, 0.4819], ["Si", 0.5, 0.6667, 0.4819], ["Si", 0.5, 0.1667, 0.4819], ["Si", 0.6667, 0.5, 0.4819], ["Si", 0.8333, 0.8333, 0.4819], ["Si", 0.6667, 1.0, 0.4819], ["Si", 0.8333, 0.3333, 0.4819], ["Si", 0.0, 0.6667, 0.4819], ["Si", 0.0, 0.1667, 0.4819], ["C", 0.1667, 0.6667, 0.4683], ["C", 0.3333, 0.0, 0.4683], ["C", 0.1667, 0.1667, 0.4683], ["C", 0.3333, 0.5, 0.4683], ["C", 0.5, 0.8333, 0.4683], ["C", 0.5, 0.3333, 0.4683], ["C", 0.6667, 0.6667, 0.4683], ["C", 0.8333, 0.0, 0.4683], ["C", 0.6667, 0.1667, 0.4683], ["C", 0.8333, 0.5, 0.4683], ["C", 0.0, 0.8333, 0.4683], ["C", 0.0, 0.3333, 0.4683], ["Si", 0.1667, 0.6667, 0.4276], ["Si", 0.3333, 0.0, 0.4276], ["Si", 0.1667, 0.1667, 0.4276], ["Si", 0.3333, 0.5, 0.4276], ["Si", 0.5, 0.8333, 0.4276], ["Si", 0.5, 0.3333, 0.4276], ["Si", 0.6667, 0.6667, 0.4276], ["Si", 0.8333, 0.0, 0.4276], ["Si", 0.6667, 0.1667, 0.4276], ["Si", 0.8333, 0.5, 0.4276], ["Si", 0.0, 0.8333, 0.4276], ["Si", 0.0, 0.3333, 0.4276], ["C", 1.0, 0.5, 0.4142], ["C", 0.1667, 0.8333, 0.4142], ["C", 0.0, 0.0, 0.4142], ["C", 0.1667, 0.3333, 0.4142], ["C", 0.3333, 0.6667, 0.4142], ["C", 0.3333, 0.1667, 0.4142], ["C", 0.5, 0.5, 0.4142], ["C", 0.6667, 0.8333, 0.4142], ["C", 0.5, 1.0, 0.4142], ["C", 0.6667, 0.3333, 0.4142], ["C", 0.8333, 0.6667, 0.4142], ["C", 0.8333, 0.1667, 0.4142], ["Si", 1.0, 0.5, 0.3734], ["Si", 0.1667, 0.8333, 0.3734], ["Si", 0.0, 0.0, 0.3734], ["Si", 0.1667, 0.3333, 0.3734], ["Si", 0.3333, 0.6667, 0.3734], ["Si", 0.3333, 0.1667, 0.3734], ["Si", 0.5, 0.5, 0.3734], ["Si", 0.6667, 0.8333, 0.3734], ["Si", 0.5, 1.0, 0.3734], ["Si", 0.6667, 0.3333, 0.3734], ["Si", 0.8333, 0.6667, 0.3734], ["Si", 0.8333, 0.1667, 0.3734], ["C", 0.1667, 0.6667, 0.3598], ["C", 0.3333, 0.0, 0.3598], ["C", 0.1667, 0.1667, 0.3598], ["C", 0.3333, 0.5, 0.3598], ["C", 0.5, 0.8333, 0.3598], ["C", 0.5, 0.3333, 0.3598], ["C", 0.6667, 0.6667, 0.3598], ["C", 0.8333, 0.0, 0.3598], ["C", 0.6667, 0.1667, 0.3598], ["C", 0.8333, 0.5, 0.3598], ["C", 0.0, 0.8333, 0.3598], ["C", 0.0, 0.3333, 0.3598], ["H", 0.1667, 0.6667, 0.3368], ["H", 0.3333, 0.0, 0.3368], ["H", 0.1667, 0.1667, 0.3368], ["H", 0.3333, 0.5, 0.3368], ["H", 0.5, 0.8333, 0.3368], ["H", 0.5, 0.3333, 0.3368], ["H", 0.6667, 0.6667, 0.3368], ["H", 0.8333, 0.0, 0.3368], ["H", 0.6667, 0.1667, 0.3368], ["H", 0.8333, 0.5, 0.3368], ["H", 0.0, 0.8333, 0.3368], ["H", 0.0, 0.3333, 0.3368], ["Si", 0.9993, 0.5023, 0.0013], ["Si", 0.167, 0.8357, 0.9998], ["Si", 0.9997, 0.001, 0.9999], ["Si", 0.17, 0.3348, 0.0013], ["Si", 0.3332, 0.666, 0.0004], ["Si", 0.3333, 0.168, 0.9992], ["Si", 0.4997, 0.4995, 0.9995], ["Si", 0.6663, 0.835, 0.0004], ["Si", 0.4968, 0.9992, 0.9988], ["Si", 0.6656, 0.3362, 0.9987], ["Si", 0.8346, 0.6701, 0.0008], ["Si", 0.8353, 0.1688, 0.0003], ["C", 0.1666, 0.6677, 0.0132], ["C", 0.3334, 0.0014, 0.0136], ["C", 0.1663, 0.1668, 0.0134], ["C", 0.3347, 0.5012, 0.0139], ["C", 0.4997, 0.8341, 0.0134], ["C", 0.5003, 0.3342, 0.0135], ["C", 0.6663, 0.6684, 0.013], ["C", 0.8329, 0.0016, 0.0134], ["C", 0.6671, 0.168, 0.0121], ["C", 0.8328, 0.5013, 0.0137], ["C", 0.0007, 0.8357, 0.0137], ["C", 0.0008, 0.3351, 0.0136], ["Si", 0.1667, 0.667, 0.0542], ["Si", 0.3335, 0.0004, 0.0539], ["Si", 0.1668, 0.1663, 0.0541], ["Si", 0.3339, 0.5001, 0.0543], ["Si", 0.4999, 0.8336, 0.0541], ["Si", 0.5001, 0.3332, 0.0539], ["Si", 0.6663, 0.6668, 0.054], ["Si", 0.833, 0.0002, 0.0542], ["Si", 0.6663, 0.1667, 0.0536], ["Si", 0.8328, 0.4998, 0.0543], ["Si", 0.0004, 0.834, 0.0542], ["Si", 0.9998, 0.3334, 0.0544], ["C", 0.1667, 0.5, 0.0677], ["C", 0.3333, 0.8333, 0.0677], ["C", 0.1667, 1.0, 0.0677], ["C", 0.3333, 0.3333, 0.0677], ["C", 0.5, 0.6667, 0.0677], ["C", 0.5, 0.1667, 0.0677], ["C", 0.6667, 0.5, 0.0677], ["C", 0.8333, 0.8333, 0.0677], ["C", 0.6667, 1.0, 0.0677], ["C", 0.8333, 0.3333, 0.0677], ["C", 0.0, 0.6667, 0.0677], ["C", 0.0, 0.1667, 0.0677], ["Si", 0.1667, 0.5, 0.1085], ["Si", 0.3333, 0.8333, 0.1085], ["Si", 0.1667, 1.0, 0.1085], ["Si", 0.3333, 0.3333, 0.1085], ["Si", 0.5, 0.6667, 0.1085], ["Si", 0.5, 0.1667, 0.1085], ["Si", 0.6667, 0.5, 0.1085], ["Si", 0.8333, 0.8333, 0.1085], ["Si", 0.6667, 1.0, 0.1085], ["Si", 0.8333, 0.3333, 0.1085], ["Si", 0.0, 0.6667, 0.1085], ["Si", 0.0, 0.1667, 0.1085], ["C", 0.1667, 0.6667, 0.1221], ["C", 0.3333, 0.0, 0.1221], ["C", 0.1667, 0.1667, 0.1221], ["C", 0.3333, 0.5, 0.1221], ["C", 0.5, 0.8333, 0.1221], ["C", 0.5, 0.3333, 0.1221], ["C", 0.6667, 0.6667, 0.1221], ["C", 0.8333, 0.0, 0.1221], ["C", 0.6667, 0.1667, 0.1221], ["C", 0.8333, 0.5, 0.1221], ["C", 0.0, 0.8333, 0.1221], ["C", 0.0, 0.3333, 0.1221], ["Si", 0.1667, 0.6667, 0.1627], ["Si", 0.3333, 0.0, 0.1627], ["Si", 0.1667, 0.1667, 0.1627], ["Si", 0.3333, 0.5, 0.1627], ["Si", 0.5, 0.8333, 0.1627], ["Si", 0.5, 0.3333, 0.1627], ["Si", 0.6667, 0.6667, 0.1627], ["Si", 0.8333, 0.0, 0.1627], ["Si", 0.6667, 0.1667, 0.1627], ["Si", 0.8333, 0.5, 0.1627], ["Si", 0.0, 0.8333, 0.1627], ["Si", 0.0, 0.3333, 0.1627], ["C", 1.0, 0.5, 0.1762], ["C", 0.1667, 0.8333, 0.1762], ["C", 0.0, 0.0, 0.1762], ["C", 0.1667, 0.3333, 0.1762], ["C", 0.3333, 0.6667, 0.1762], ["C", 0.3333, 0.1667, 0.1762], ["C", 0.5, 0.5, 0.1762], ["C", 0.6667, 0.8333, 0.1762], ["C", 0.5, 1.0, 0.1762], ["C", 0.6667, 0.3333, 0.1762], ["C", 0.8333, 0.6667, 0.1762], ["C", 0.8333, 0.1667, 0.1762], ["Si", 1.0, 0.5, 0.217], ["Si", 0.1667, 0.8333, 0.217], ["Si", 0.0, 0.0, 0.217], ["Si", 0.1667, 0.3333, 0.217], ["Si", 0.3333, 0.6667, 0.217], ["Si", 0.3333, 0.1667, 0.217], ["Si", 0.5, 0.5, 0.217], ["Si", 0.6667, 0.8333, 0.217], ["Si", 0.5, 1.0, 0.217], ["Si", 0.6667, 0.3333, 0.217], ["Si", 0.8333, 0.6667, 0.217], ["Si", 0.8333, 0.1667, 0.217], ["C", 0.1667, 0.6667, 0.2305], ["C", 0.3333, 0.0, 0.2305], ["C", 0.1667, 0.1667, 0.2305], ["C", 0.3333, 0.5, 0.2305], ["C", 0.5, 0.8333, 0.2305], ["C", 0.5, 0.3333, 0.2305], ["C", 0.6667, 0.6667, 0.2305], ["C", 0.8333, 0.0, 0.2305], ["C", 0.6667, 0.1667, 0.2305], ["C", 0.8333, 0.5, 0.2305], ["C", 0.0, 0.8333, 0.2305], ["C", 0.0, 0.3333, 0.2305], ["H", 0.1667, 0.6667, 0.2536], ["H", 0.3333, 0.0, 0.2536], ["H", 0.1667, 0.1667, 0.2536], ["H", 0.3333, 0.5, 0.2536], ["H", 0.5, 0.8333, 0.2536], ["H", 0.5, 0.3333, 0.2536], ["H", 0.6667, 0.6667, 0.2536], ["H", 0.8333, 0.0, 0.2536], ["H", 0.6667, 0.1667, 0.2536], ["H", 0.8333, 0.5, 0.2536], ["H", 0.0, 0.8333, 0.2536], ["H", 0.0, 0.3333, 0.2536], ["O", 0.9896, 0.1605, 0.7949], ["O", 0.8389, 0.6685, 0.9658], ["O", 0.5151, 0.5867, 0.8567], ["O", 0.3358, 0.833, 0.9114], ["Hf", 0.0207, 0.7569, 0.7032], ["Hf", 0.3931, 0.8024, 0.7071], ["O", 0.4966, 0.4906, 0.9646], ["Hf", 0.1054, 0.1936, 0.7572], ["Hf", 0.9744, 0.3543, 0.8755], ["O", 0.5, 0.6708, 0.9094], ["O", 0.9542, 0.8774, 0.6842], ["Hf", 0.299, 0.0306, 0.7232], ["O", 0.336, 0.3419, 0.9042], ["O", 0.6434, 0.7197, 0.6797], ["O", 0.856, 0.3408, 0.914], ["O", 0.8293, 0.1511, 0.6231], ["O", 0.8478, 0.8613, 0.8144], ["O", 0.1818, 0.0161, 0.9053], ["O", 0.4723, 0.5067, 0.7396], ["O", 0.6459, 0.3343, 0.6265], ["Hf", 0.7019, 0.0922, 0.6561], ["N", 0.3354, 0.1706, 0.9624], ["O", 0.6411, 0.9106, 0.848], ["Hf", 0.3242, 0.5207, 0.7625], ["O", 0.7885, 0.6962, 0.7236], ["O", 0.8255, 0.8498, 0.9076], ["O", 0.3442, 0.6713, 0.6246], ["N", 0.4949, 0.1655, 0.913], ["O", 0.0382, 0.7547, 0.808], ["Sr", 0.4779, 0.998, 0.8722], ["O", 0.4161, 0.4482, 0.6766], ["Hf", 0.3005, 0.9984, 0.9377], ["O", 0.9832, 0.4849, 0.6265], ["O", 0.8026, 0.286, 0.6707], ["Hf", 0.4775, 0.3376, 0.9367], ["N", 0.8308, 0.6614, 0.6304], ["O", 0.6475, 0.4294, 0.6803], ["O", 0.2554, 0.344, 0.79], ["O", 0.9908, 0.6632, 0.9115], ["O", 0.9643, 0.5685, 0.6863], ["Hf", 0.4648, 0.6335, 0.6509], ["Hf", 0.83, 0.4797, 0.6531], ["Hf", 0.4973, 0.8739, 0.7703], ["O", 0.1744, 0.534, 0.7992], ["N", 0.6686, 0.3426, 0.9611], ["Sr", 0.0902, 0.4038, 0.668], ["O", 0.6699, 0.5099, 0.9135], ["O", 0.2637, 0.1687, 0.7434], ["O", 0.8901, 0.2264, 0.8408], ["O", 0.3816, 0.1462, 0.6815], ["O", 0.1867, 0.846, 0.6262], ["O", 0.154, 0.4988, 0.9071], ["Hf", 0.8165, 0.0276, 0.8208], ["O", 0.0309, 0.0389, 0.8544], ["O", 0.8067, 0.0084, 0.6768], ["Hf", 0.9841, 0.8384, 0.8429], ["O", 0.5982, 0.8592, 0.7296], ["O", 0.5126, 0.0157, 0.6255], ["Hf", 0.4816, 0.8114, 0.9385], ["O", 0.1707, 0.8416, 0.965], ["Hf", 0.4691, 0.3224, 0.6534], ["Hf", 0.0336, 0.3584, 0.9413], ["O", 0.6523, 0.8164, 0.6263], ["Hf", 0.3366, 0.5113, 0.884], ["Sr", 0.8939, 0.7768, 0.7713], ["Hf", 0.1498, 0.6907, 0.8892], ["Hf", 0.5915, 0.5458, 0.7059], ["O", 0.148, 0.372, 0.7387], ["O", 0.335, 0.6363, 0.6823], ["Hf", 0.1093, 0.3429, 0.8185], ["O", 0.8494, 0.1772, 0.9632], ["N", 0.1688, 0.344, 0.8604], ["Hf", 0.6828, 0.6688, 0.89], ["O", 0.6679, 0.8472, 0.964], ["O", 0.4945, 0.4916, 0.6246], ["O", 0.9904, 0.4936, 0.9648], ["O", 0.9298, 0.0114, 0.7413], ["O", 0.9838, 0.9993, 0.9649], ["N", 0.0398, 0.5353, 0.8546], ["O", 0.3841, 0.8357, 0.8095], ["Hf", 0.3392, 0.9727, 0.6536], ["O", 0.1778, 0.8358, 0.8573], ["Hf", 0.8404, 0.9859, 0.9365], ["Hf", 0.8402, 0.8412, 0.6478], ["O", 0.1671, 0.3409, 0.966], ["Hf", 0.1423, 0.1588, 0.8885], ["Hf", 0.7863, 0.8949, 0.7123], ["O", 0.1065, 0.8635, 0.7396], ["Hf", 0.6502, 0.1674, 0.9364], ["O", 0.4347, 0.9846, 0.7421], ["O", 0.3237, 0.698, 0.7464], ["O", 0.3281, 0.6833, 0.8581], ["O", 0.3419, 0.1525, 0.6261], ["O", 0.664, 0.9961, 0.917], ["O", 0.5069, 0.9555, 0.6768], ["Hf", 0.4944, 0.7305, 0.8309], ["O", 0.9873, 0.9913, 0.6245], ["O", 0.8205, 0.681, 0.8605], ["N", 0.2356, 0.8571, 0.6917], ["O", 0.6801, 0.0018, 0.79], ["Hf", 0.8382, 0.5315, 0.9388], ["N", 0.4929, 0.9939, 0.9615], ["O", 0.496, 0.6862, 0.7883], ["Hf", 0.1704, 0.6918, 0.8234], ["O", 0.1823, 0.3467, 0.6272], ["O", 0.34, 0.6683, 0.9652], ["O", 0.9961, 0.1812, 0.9125]]}, "definitions": "The barrier for holes is the channel's valence edge less the insulator's, and that for electrons is the insulator's conduction edge less the channel's. By our own rule, the glass's valence edge passes over one filled level for every 20 anions, which in oxides usually puts it 0.2 to 0.7 eV under the highest, and with nitrogen can put it further. Its conduction edge passes over up to as many empty levels that are spread over fewer than ten atoms.", "run_times": ["r²SCAN and HSE06 on the channel's crystal (8 atoms): 8 s on 16 vCPUs (Intel Xeon).", "melt, quench and vibrations of the glass with PET-MAD, 6 runs (101 atoms): 3,575 to 3,692 s each on 4 vCPUs (AMD EPYC).", "r²SCAN relaxation of the glass in the DFT code, 6 runs (101 atoms): 196 to 659 s each on 16 vCPUs (AMD EPYC, Intel Xeon).", "levels of the glass in the DFT code, once with HSE06 and twice with dielectric-dependent PBE0, 6 runs (101 atoms): 480 to 1,556 s each on 16 vCPUs (AMD EPYC, Intel Xeon).", "melt and quench of the insulator on the channel with PET-MAD, 10 runs (275 atoms): 1,076 to 1,880 s each on 16 vCPUs (AMD EPYC).", "r²SCAN relaxation of the stack in the DFT code, 10 runs (371 atoms): 205 to 982 s each on 16 vCPUs (AMD EPYC, Intel Xeon)."]}